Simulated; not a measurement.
{"formula": "Cs4HCl2F", "space_group": "P2/m", "property": "refractive index and optical absorption", "method": {"name": "r²SCAN+rVV10 by independent particles, moved to HSE06's gap, without excitons, local fields, phonons or spin–orbit coupling", "program": "dft", "known_error": "In our tests on 54 crystals with direct gaps over 1.2 eV, it missed the refractive index measured below the gap by 3% on average, while Abbe numbers were about a quarter too high, and absorption near the edge was often only half the measured."}, "notes": ["The onsets rest on HSE06's gap, which is too narrow in such halides, and leave out excitons, which lower a real edge and so take back part of that error. In our tests on five, that gap lay from 1.5 eV under the measured edge of absorption to 0.3 above it.", "Coordinates of k are in the reciprocal axes of the conventional cell.", "The remaining notes are on the crystal's structure and ground state.", "The gap in r²SCAN+rVV10 is typically 20 to 30% too narrow, by our tests."], "structure": {"cell": {"a": 7.907, "b": 4.56, "c": 8.045, "beta": 109.05}, "sites": [["Cs", "2m", 0.2688, 0, 0.7865], ["Cs", "2n", 0.2466, 0.5, 0.2152], ["H", "1a", 0, 0, 0], ["Cl", "1f", 0, 0.5, 0.5], ["Cl", "1g", 0.5, 0, 0.5], ["F", "1e", 0.5, 0.5, 0]], "relaxed_in": "r²SCAN+rVV10", "starting_structure": "a calculated one from the Alexandria database"}, "values": {"refractive_index_at_long_wavelengths": 1.61, "electronic_permittivity": 2.59, "refractive_index_at_589_nm": 1.63, "birefringence_at_long_wavelengths": 0.008, "birefringence_at_589_nm": 0.009, "abbe_number": 37, "onset_of_direct_absorption_at_1_per_μm_eV": 4.6, "onset_above_band_gap_eV": 0.14, "onset_of_direct_absorption_at_10_per_μm_eV": 5.11, "direct_absorption_at_589_nm_per_μm": 0, "efficiency_of_an_ideal_solar_cell_0.5_μm_thick_by_direct_absorption_percent": 0.0}, "ground_state": {"method": "r²SCAN+rVV10", "program": "dft", "energy_above_hull_meV_per_atom": 39, "magnetic_order": "none"}, "notes_on_the_results": {"notes": ["Every transition is moved up by 0.78 eV, which makes the least direct gap 4.53 eV, as in HSE06. The band gap in HSE06 is 4.45 eV, and without phonons nothing is absorbed between the two.", "The transition across r²SCAN+rVV10's least direct gap, at the zone-boundary point k = (0, 0, 0.5), is weak: its Kane energy 2|p|²/m is 0.81 eV, as a mean over polarisations. The first transition at that point whose mean Kane energy is 1 eV or more lies 2.21 eV higher.", "Some polarisation reaches 1 per μm at 4.54 eV, and at 4.82 eV all of them do, a spread of 0.28 eV. The first polarisation lies at 30° from c and the last at 22° from a, 80° apart.", "Up to 12 eV, the mean ε₂, smoothed by 0.1 eV, has peaks of 0.93 at 5.5 eV, 2.1 at 7.8 eV, 2.1 at 8.8 eV and 2.2 at 10.2 eV."]}, "run_times": {"this_property": ["HSE06 single point with band energies (8 atoms, 16 k-points, bands at 2 k-points): 7 s on 16 vCPUs (AMD EPYC).", "r²SCAN+rVV10 single point with independent-particle optics (8 atoms, 54 k-points, 77 bands, k·p interpolation between the k-points): 47 s on 4 vCPUs (Intel Xeon).", "r²SCAN+rVV10 single point with independent-particle optics (8 atoms, 54 k-points, 1 k-point for the optics, 23 empty bands): 33 s on 4 vCPUs (Intel Xeon).", "Together these used 7.2 vCPU-minutes."]}}